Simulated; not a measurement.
{"material": "AlN with Zn on 16.7% of the cation sites and Hf on 16.7% of the cation sites, as a (0001) film at +2% biaxial strain", "series": ["AlN with 8 X on cation sites and 8 Hf on cation sites, in a cell of 48 formula units, as a film at +2% strain: the element X changes", "AlN with 8 Zn on cation sites and 8 X on cation sites, in a cell of 48 formula units, as a film at +2% strain: the element X changes", "AlN with n Zn on cation sites and n Hf on cation sites, in a cell of 48 formula units, as a film at +2% strain: the number n changes", "AlN with 8 Zn on cation sites and 8 Hf on cation sites, in a cell of 48 formula units, as a film: the strain changes"], "method": "Plane-wave PAW DFT in our DFT code, with static nuclei, in a neutral periodic cell of 48 formula units, Al32Zn8Hf8N48. Structures were searched with the learned potential PET-MAD, which also proposed the steps, and relaxed on r²SCAN+rVV10's forces at the k-point (¼, ¼, ¼). Values in r²SCAN, PBEsol and LDA are each relaxed again in that functional, on its own lattice, and HSE06's are single points on the r²SCAN+rVV10 structures. Energies, gaps and charges are taken on four k-points that include Γ, after a search for lower electronic states, which also tries spin in the main method, and in the others if the gap is narrow. A gap is between the last filled and the first empty level there, a defect's included. The smooth cutoff is centred at 570 eV, or 510 eV in HSE06. The film is a bulk cell with no surfaces, whose plane is held at this strain from the same composition's stress-free wurtzite phase (positive is tensile). Its height is free. The cations are in one fixed quasi-random arrangement. Coordinations are Hoppe's effective ones, with their weighted bond lengths. The dopants' and vacancies' sites aren't searched again in the reversed state, so it can differ in energy. Uniform reversal is a climbing elastic band on which the columns of atoms along c are held in step. The atoms are otherwise free. A barrier is its top over the starting state. That top wasn't tested for a second unstable direction, so a lower way may lie beside it. The polarisation is half the charge that a reversal moves along c, by Berry phases. Those phases, and the images' and the reversed state's energies, are at (¼, ¼, ¼). The steepest slope is the field along c at which the band's own path would run downhill throughout. Nothing is relaxed in a field, so it only estimates the intrinsic coercive field. Real films switch by nuclei and moving walls, at lower fields. The free path holds no atoms, and its barrier depends on the cell's size. It was searched with PET-MAD, on which its way between the saddles rests. The other methods have only the saddle that is highest in the main one.", "known_errors": ["The checks against measurements give mean differences, for r²SCAN+rVV10 unless another method is named. Our marks were set beforehand. A value's is in brackets, and changes between compositions or stresses have to be within 50% of their size, with 80% going the right way.", "The polarisation, against the remanent one of AlScN, AlBN, AlYN, AlGdN, GaScN and ZnMgO films: 7% off on 15 values (mark 10%); the changes are 37% off; 6 of 6 go the right way. This met our marks.", "The steepest slope of a uniform reversal's energy against its polarisation, in stress-free cells, against alloy films' coercive fields: 4.0 times as large on 9 values (mark 50%). This missed our marks. In clamped AlScN it's 6 times. Films switch by nuclei and moving walls.", "That slope's relative changes, against those of coercive fields: the changes are 39% off; 12 of 14 go the right way. This met our marks.", "Barriers have no measured values. Other dopants weren't checked, nor the effects of vacancies.", "VASP's r²SCAN+rVV10 differs by 1% on 6 barriers (of 228 meV per formula unit on average).", "In undoped crystals, on 24 barriers (of 409 meV per formula unit on average), the differences from the RPA are 3% for r²SCAN+rVV10, 4% for r²SCAN, 8% for PBEsol, 4% for LDA and 2% for HSE06.", "The free path is searched twice, the second time harder, and the lower sound one is kept. ", "Our DFT code warns that the Berry phases' mesh is coarse, but 2×2×4 k-points changed 7 polarisations by 0.2% at most.", "Another quasi-random arrangement of the dopants changed 12 uniform barriers by 4% on average, and 19 meV per formula unit at most."], "starting_state": {"r²SCAN+rVV10": {"a_A": 3.278, "c_A": 4.954, "c_over_a": 1.511, "mean_u": 0.3959, "least_and_most_buckling_of_a_column_A": [0.29, 0.62], "volume_per_cation_site_A3": 23.05, "by_element": {"Al": {"coordination": 3.9, "bond_A": 1.913, "bader_charge_e": 2.49}, "Zn": {"coordination": 3.9, "bond_A": 2.054, "bader_charge_e": 1.09}, "Hf": {"coordination": 4.0, "bond_A": 2.061, "bader_charge_e": 2.35}, "N": {"coordination": 3.8, "bond_A": 1.952, "bader_charge_e": -2.23}}, "mean_stress_in_the_plane_GPa": 6.4}, "gap_eV": {"r²SCAN+rVV10": 2.44, "HSE06": 3.28}}, "uniform_reversal": {"by the layered hexagonal structure": {"motion": "Each buckled layer flattens, and buckles the other way.", "barrier_meV_per_formula_unit": {"r²SCAN+rVV10": 199.3, "r²SCAN": 207.1, "PBEsol": 170.4, "LDA": 171.4, "HSE06": 206.2}, "polarisation_uC_per_cm2": {"r²SCAN+rVV10": 108.8, "r²SCAN": 109.3, "PBEsol": 107.3, "LDA": 108.3}, "steepest_slope_as_a_field_there_and_back_MV_per_cm": {"r²SCAN+rVV10": [19.9, 19.5], "r²SCAN": [20.4, 20.0], "PBEsol": [17.3, 17.0], "LDA": [17.8, 17.4]}, "reversed_state's_energy_meV_per_formula_unit": {"r²SCAN+rVV10": -7.4, "r²SCAN": -7.2, "PBEsol": -7.3, "LDA": -7.5}, "r²SCAN+rVV10": {"anions'_mean_travel_against_the_cations_A": 1.033, "effective_charge_of_an_anion_over_that_travel_e": -3.03, "images": {"charge_switched_uC_per_cm2": [0.0, 7.8, 18.1, 32.6, 53.7, 79.7, 106.6, 136.0, 162.6, 184.0, 199.0, 209.7, 217.6], "energy_meV_per_formula_unit": [0.0, 9.7, 36.6, 78.2, 133.0, 181.2, 199.3, 178.0, 126.8, 71.6, 29.6, 2.4, -7.4], "largest_force_left_eV_per_A": 0.06}}, "top": {"r²SCAN+rVV10": {"a_A": 3.278, "c_A": 4.497, "c_over_a": 1.372, "mean_u": 0.4983, "least_and_most_buckling_of_a_column_A": [-0.01, 0.03], "volume_per_cation_site_A3": 20.92, "by_element": {"Al": {"coordination": 3.7, "bond_A": 1.885, "bader_charge_e": 2.52}, "Zn": {"coordination": 3.7, "bond_A": 1.997, "bader_charge_e": 1.12}, "Hf": {"coordination": 4.4, "bond_A": 2.052, "bader_charge_e": 2.33}, "N": {"coordination": 3.8, "bond_A": 1.924, "bader_charge_e": -2.25}}, "mean_stress_in_the_plane_GPa": -14.0}, "gap_eV": {"r²SCAN+rVV10": 1.14, "HSE06": 1.98}}}}, "lowest_free_path_found": {"search": "PET-MAD relaxed 10 paths, towards 1 reversed state. The one that was kept, by its r²SCAN+rVV10 top, began as the route by the layered hexagonal structure, taken by single columns. It has 16 high summits in PET-MAD, of which r²SCAN+rVV10 refined 1.", "barrier_meV_per_formula_unit": {"r²SCAN+rVV10": 65.1, "r²SCAN": 63.1, "PBEsol": 62.3, "LDA": 64.3, "HSE06": 62.5}, "r²SCAN+rVV10": {"barrier_eV_per_cell": 3.12, "barrier_over_the_lowest_uniform_one": 0.33, "columns_at_the_top": {"under a fifth of the way": 8, "on their way": 1, "over four fifths of the way": 15}}, "top": {"r²SCAN+rVV10": {"a_A": 3.278, "c_A": 4.969, "c_over_a": 1.516, "mean_u": 0.5267, "least_and_most_buckling_of_a_column_A": [-0.62, 0.6], "volume_per_cation_site_A3": 23.12, "by_element": {"Al": {"coordination": 3.9, "bond_A": 1.904, "bader_charge_e": 2.5}, "Zn": {"coordination": 3.9, "bond_A": 2.05, "bader_charge_e": 1.09}, "Hf": {"coordination": 4.0, "bond_A": 2.064, "bader_charge_e": 2.36}, "N": {"coordination": 3.8, "bond_A": 1.944, "bader_charge_e": -2.24}}, "mean_stress_in_the_plane_GPa": 4.6}, "gap_eV": {"r²SCAN+rVV10": 2.36, "HSE06": 3.2}}}, "changes": {"from": "AlN with Zn on 16.7% of the cation sites and Hf on 16.7% of the cation sites, as a (0001) film at 0% biaxial strain", "the barrier to uniform reversal by the layered hexagonal structure, in meV per formula unit": {"r²SCAN+rVV10": -117.6, "r²SCAN": -115.1, "PBEsol": -113.8, "LDA": -118.6, "HSE06": -115.8, "methods_agree_on_the_sign": "yes"}, "the barrier on the lowest free path found, in meV per formula unit": {"r²SCAN+rVV10": -9.4, "r²SCAN": -8.3, "PBEsol": -9.9, "LDA": -10.6, "HSE06": -7.6, "methods_agree_on_the_sign": "yes"}, "the polarisation that reverses by the layered hexagonal structure, in μC/cm²": {"r²SCAN+rVV10": -11.7, "r²SCAN": -11.3, "PBEsol": -12.3, "LDA": -12.9, "methods_agree_on_the_sign": "yes"}}, "r²SCAN+rVV10_structure_at_the_top_by_the_layered_hexagonal_structure": {"cell_A": [[9.834, 0.0, 0.0], [0.0, 11.355, 0.0], [0.0, 0.0, 8.994]], "fractional_positions": {"Al": "0.9939 0.0113 0.9744; 0.1626 0.2459 0.9766; 0.9976 0.1642 0.2289; 0.9887 0.0056 0.4751; 0.1609 0.2464 0.4738; 0.9987 0.1675 0.7206; 0.1632 0.4096 0.7225; 0.9994 0.6760 0.2286; 0.1662 0.9329 0.2283; 0.9961 0.4997 0.4794; 0.9915 0.6689 0.7203; 0.1628 0.9335 0.7204; 0.3299 0.1666 0.2320; 0.5018 0.4044 0.2250; 0.5037 0.2435 0.4814; 0.3386 0.4955 0.9652; 0.5059 0.7494 0.9459; 0.4980 0.9252 0.2265; 0.5114 0.7540 0.4997; 0.5011 0.9205 0.7230; 0.8311 0.2428 0.9599; 0.6645 0.1571 0.2311; 0.6686 0.9949 0.4759; 0.8296 0.2436 0.4894; 0.6685 0.1575 0.7175; 0.8341 0.4122 0.7193; 0.6636 0.4984 0.9508; 0.8338 0.9246 0.2135; 0.6691 0.4999 0.4975; 0.8313 0.7578 0.4817; 0.6755 0.6685 0.7262; 0.8323 0.9207 0.7368", "Zn": "0.1656 0.4101 0.2283; 0.3371 0.0017 0.9714; 0.3408 0.0089 0.4787; 0.3261 0.1610 0.7186; 0.5045 0.4109 0.7244; 0.3361 0.6668 0.7229; 0.6615 0.9933 0.9748; 0.8276 0.7585 0.9678", "Hf": "0.0027 0.4974 0.9726; 0.1700 0.7632 0.9621; 0.1666 0.7596 0.4834; 0.4979 0.2451 0.9610; 0.3408 0.6657 0.2189; 0.3375 0.4888 0.4871; 0.8297 0.4076 0.2333; 0.6737 0.6702 0.2183", "N": "0.9980 0.0043 0.2237; 0.1570 0.2428 0.2263; 0.9938 0.1681 0.4775; 0.1502 0.4124 0.4899; 0.9952 0.0054 0.7236; 0.1559 0.2503 0.7222; 0.9957 0.1733 0.9702; 0.1787 0.4112 0.9579; 0.9986 0.5132 0.2231; 0.1611 0.7610 0.2232; 0.9921 0.6621 0.4772; 0.1526 0.9302 0.4726; 0.9954 0.5018 0.7271; 0.1554 0.7591 0.7216; 0.9981 0.6716 0.9705; 0.1536 0.9328 0.9739; 0.3334 0.0011 0.2302; 0.5057 0.2431 0.2223; 0.3324 0.1864 0.4543; 0.5188 0.4078 0.4621; 0.3329 0.9900 0.7182; 0.5073 0.2407 0.7211; 0.3204 0.1699 0.9952; 0.5028 0.4243 0.9848; 0.3412 0.4891 0.2251; 0.5064 0.7629 0.2224; 0.3485 0.6699 0.4637; 0.5086 0.9104 0.4776; 0.3275 0.4945 0.7208; 0.5125 0.7497 0.7218; 0.3453 0.6605 0.9806; 0.4975 0.9048 0.9694; 0.6664 0.9970 0.2412; 0.8295 0.2341 0.2270; 0.6680 0.1633 0.4766; 0.8335 0.4139 0.4773; 0.6687 0.9970 0.7075; 0.8310 0.2497 0.7197; 0.6765 0.1622 0.9700; 0.8221 0.4079 0.9726; 0.6572 0.4935 0.2239; 0.8460 0.7616 0.2409; 0.6700 0.6632 0.4741; 0.8353 0.9183 0.4741; 0.6787 0.5038 0.7223; 0.8338 0.7539 0.7081; 0.6638 0.6598 0.9702; 0.8407 0.9238 0.9738"}}, "run_times": ["one route's r²SCAN+rVV10 relaxations and elastic bands in our DFT code, with starts and steps from PET-MAD (96 atoms): 895 s on 8 vCPUs (AMD EPYC 9755).", "a search for paths with PET-MAD, and its r²SCAN+rVV10 saddles in our DFT code, 2 runs (96 atoms): 2,124 to 5,853 s each on 16 vCPUs (Intel Xeon 6975P-C).", "r²SCAN+rVV10 single points in our DFT code, with a search for lower electronic states and Bader charges (96 atoms): 475 s on 8 vCPUs (AMD EPYC 9755).", "the phases, bands and saddle relaxed again in r²SCAN, in our DFT code, with steps from PET-MAD (96 atoms): 422 s on 8 vCPUs (AMD EPYC 9755).", "r²SCAN single points in our DFT code, with a search for lower electronic states (96 atoms): 264 s on 8 vCPUs (AMD EPYC 9755).", "the phases, bands and saddle relaxed again in PBEsol, in our DFT code, with steps from PET-MAD (96 atoms): 482 s on 8 vCPUs (AMD EPYC 9755).", "PBEsol single points in our DFT code, with a search for lower electronic states (96 atoms): 56 s on 8 vCPUs (AMD EPYC 9755).", "the phases, bands and saddle relaxed again in LDA, in our DFT code, with steps from PET-MAD (96 atoms): 357 s on 8 vCPUs (AMD EPYC 9755).", "LDA single points in our DFT code, with a search for lower electronic states (96 atoms): 218 s on 8 vCPUs (AMD EPYC 9755).", "HSE06 single points in our DFT code, with a search for lower electronic states (96 atoms): 61 s on one H100.", "r²SCAN+rVV10 single points in our DFT code, with a search for lower electronic states and Berry phases (96 atoms): 502 s on 8 vCPUs (AMD EPYC 9755).", "r²SCAN single points in our DFT code, with a search for lower electronic states and Berry phases (96 atoms): 434 s on 8 vCPUs (AMD EPYC 9755).", "PBEsol single points in our DFT code, with a search for lower electronic states and Berry phases (96 atoms): 134 s on 8 vCPUs (AMD EPYC 9755).", "LDA single points in our DFT code, with a search for lower electronic states and Berry phases (96 atoms): 107 s on 8 vCPUs (AMD EPYC 9755)."]}